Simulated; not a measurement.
{"formula": "C18H12N2O6", "space_group": "P-1", "property": "orbital make-up of the electronic states", "method": {"name": "r²SCAN+rVV10, with Löwdin's projections of the states", "program": "our DFT code", "known_error": "In our tests on 61 crystals, our DFT code and VASP agreed within 0.05 eV on a centre and 1 point on a share nine times in ten, but another choice of orbitals often changes a share by 10 to 60% of itself, and typically moves a centre by 0.1 eV, or by 0.3 for an early metal's d and 0.7 for a metal's p."}, "notes": ["Our DFT code projects the states on free atoms' orbitals, made orthogonal by Löwdin's method, and our own script averages over energy, so counts and shares are approximate.", "A shell's centre is the mean energy of the middle 80% of its filled states, over all its element's atoms, and its marks are the means around their 10% and 90% points. Its count includes its share of the bonds, so a formally empty shell has one too.", "Energies are from the valence-band top, and states are counted down to −12 eV. A shell may have gaps between its marks, so its centre is a mean and needn't be a level. Weight in a distant band can pull a mark far out, and the centre too.", "The shares of the highest filled and the lowest empty state are means over any states that are degenerate with them. Those within 0.3 eV can differ, since a flatter band nearby can outweigh that state.", "The rest of the states lies in shells that aren't named, such as most elements' outer s, or in no orbital, as between the atoms.", "The remaining notes are on the crystal's structure and ground state.", "In a crystal of molecules, the gap in r²SCAN+rVV10 was typically 35 to 45% narrower than by G₀W₀ in our tests."], "caution": "Some of these results are doubtful; see the notes after them.", "values": {"filled_shells": {"C 2p": {"electrons_per_atom": 2.7, "centre_eV": -4.98, "lower_mark_eV": -9.7, "upper_mark_eV": -1.1}, "H 1s": {"electrons_per_atom": 0.7, "centre_eV": -6.04, "lower_mark_eV": -10.0, "upper_mark_eV": -3.4}, "O 2p": {"electrons_per_atom": 4.3, "centre_eV": -4.11, "lower_mark_eV": -8.7, "upper_mark_eV": -1.3}, "N 2p": {"electrons_per_atom": 1.9, "centre_eV": -8.05, "lower_mark_eV": -8.7, "upper_mark_eV": -6.4}}, "shares_within_0.3_eV_of_the_valence_band_top_percent": {"C 2p": 70, "O 2p": 27, "the rest": 2}, "shares_within_0.3_eV_of_the_conduction_band_bottom_percent": {"O 2p": 44, "C 2p": 27, "N 2p": 26, "the rest": 3}, "shares_of_the_highest_filled_state_percent": {"C 2p": 70, "O 2p": 27, "the rest": 2}, "shares_of_the_lowest_empty_state_percent": {"O 2p": 44, "C 2p": 27, "N 2p": 27, "the rest": 2}}, "structure": {"cell": {"a": 6.996, "b": 10.161, "c": 11.537, "alpha": 92.72, "beta": 103.68, "gamma": 110.38}, "sites": [["C", "2i", 0.0157, 0.4998, 0.1228], ["C", "2i", 0.0654, 0.4089, 0.9389], ["C", "2i", 0.0482, 0.0935, 0.6049], ["C", "2i", 0.0797, 0.4096, 0.0609], ["C", "2i", 0.1507, 0.9491, 0.4764], ["C", "2i", 0.1955, 0.042, 0.5798], ["C", "2i", 0.2824, 0.9829, 0.0811], ["C", "2i", 0.2979, 0.2443, 0.2979], ["C", "2i", 0.3003, 0.3482, 0.2226], ["C", "2i", 0.3134, 0.8842, 0.7576], ["C", "2i", 0.3478, 0.9173, 0.1762], ["C", "2i", 0.3782, 0.4877, 0.6426], ["C", "2i", 0.3813, 0.592, 0.5683], ["C", "2i", 0.3803, 0.8179, 0.852], ["C", "2i", 0.42, 0.1151, 0.068], ["C", "2i", 0.45, 0.0174, 0.7447], ["C", "2i", 0.4587, 0.274, 0.4025], ["C", "2i", 0.4622, 0.4824, 0.2516], ["H", "2i", 0.0273, 0.4984, 0.218], ["H", "2i", 0.1196, 0.3388, 0.8934], ["H", "2i", 0.0889, 0.1641, 0.6877], ["H", "2i", 0.1284, 0.9329, 0.0174], ["H", "2i", 0.1584, 0.8327, 0.6948], ["H", "2i", 0.1704, 0.1412, 0.2722], ["H", "2i", 0.2686, 0.9097, 0.4597], ["H", "2i", 0.248, 0.8139, 0.1897], ["H", "2i", 0.2494, 0.3855, 0.6173], ["H", "2i", 0.2798, 0.7147, 0.865], ["H", "2i", 0.4613, 0.1963, 0.463], ["H", "2i", 0.4646, 0.561, 0.1912], ["O", "2i", 0.0945, 0.4361, 0.4226], ["O", "2i", 0.1428, 0.3081, 0.1178], ["O", "2i", 0.1829, 0.1212, 0.8941], ["O", "2i", 0.2021, 0.6588, 0.4019], ["O", "2i", 0.3989, 0.0933, 0.657], ["O", "2i", 0.4768, 0.3028, 0.9599], ["N", "2i", 0.2155, 0.5604, 0.4574], ["N", "2i", 0.3562, 0.1841, 0.968]], "relaxed_in": "r²SCAN+rVV10", "starting_structure": "a measured one from the Crystallography Open Database"}, "ground_state": {"method": "r²SCAN+rVV10", "program": "our DFT code", "energy_above_hull_meV_per_atom": 423, "magnetic_order": "none"}, "notes_on_the_results": {"notes": ["What a shell has below the lowest energy that is counted, as in the 2s bands of N, O and F, is left out, so its count can be short. That limit may run through a band here, so the marks and centres of H 1s may depend on it.", "The remaining notes are on the crystal's structure and ground state.", "Its volume ends 7% smaller than in the measured structure from which it began. The calculation leaves out thermal and zero-point expansion."]}, "run_times": {"this_property": ["Our DFT code, r²SCAN+rVV10 single point with density of states (76 atoms, 36 k-points, 270-point k-mesh for the density of states): 3.0 min on 16 vCPUs (AMD EPYC)."]}}